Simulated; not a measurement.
{"formula": "HgN2F2", "space_group": "C2/m", "property": "effective masses", "method": {"name": "r²SCAN+rVV10 without spin–orbit coupling or phonons, as the bare bands' conductivity masses, averaged over each edge's carriers at 300 K", "program": "The DFT code and BoltzTraP2 26.3.1", "known_error": "We have no test on bands as narrow as its holes', whose masses depend strongly on the functional, and whose real carriers often hop as small polarons, while in our tests the electrons' masses of 12 semiconductors were 8% off HSE06's."}, "notes": ["The layers lie in the ab plane.", "A carrier's mass is the harmonic mean over directions.", "The distance to the next band is the least at one k-point, among the states within 0.1 eV of the edge.", "Spin–orbit coupling on its heavy atoms can change the masses markedly.", "Values are capped at 50 mₑ. A heavier mass is only rough, and the interpolation's noise can make it far too light.", "Coordinates of k are in the reciprocal axes of the conventional cell.", "The remaining notes are on the crystal's structure and ground state.", "The gap in r²SCAN+rVV10 is typically 20 to 30% too narrow, by our tests.", "With spin–orbit coupling a gap in r²SCAN+rVV10 is usually too narrow, so it needn't be nearer the real one than the gap without."], "structure": {"cell": {"a": 6.349, "b": 3.65, "c": 7.223, "beta": 96.71}, "sites": [["Hg", "2a", 0, 0, 0], ["N", "4i", 0.0295, 0, 0.4319], ["F", "4i", 0.3169, 0, 0.8671]], "relaxed_in": "r²SCAN+rVV10", "starting_structure": "a calculated one from the Alexandria database"}, "values": {"electron_mass_mₑ": 0.95, "electron_masses_by_direction_mₑ": {"along b": 0.65, "at 4° from a": 0.66, "at 4° from the normal to the ab plane": 8.8}, "electron_mass_within_layers_mₑ": 0.66, "electron_density_of_states_mass_mₑ": 1.4, "effective_density_of_conduction_states_at_300_K_per_cm3": 4.2e+19, "conduction_bottom_at": "zone-boundary point k = (0, 0, 0.5)", "distance_to_the_next_conduction_band_eV": 3.01, "hole_mass_mₑ": 3.2, "hole_masses_by_direction_mₑ": {"along b": 1.6, "along a": 3.2, "normal to the ab plane": "over 50"}, "hole_mass_within_layers_mₑ": 2.2, "hole_density_of_states_mass_mₑ": 6.1, "effective_density_of_valence_states_at_300_K_per_cm3": 3.7e+20, "valence_top_at": "zone-boundary point k = (0, 0, 0.5)", "distance_to_the_next_valence_band_eV": 0.01}, "ground_state": {"method": "r²SCAN+rVV10", "program": "dft", "energy_above_hull_meV_per_atom": 73, "magnetic_order": "none"}, "notes_on_the_results": {"notes": ["Holes, whose edge lies at the zone-boundary point k = (0, 0, 0.5): 1.63 mₑ along b, 3.20 along a and 4400 normal to the ab plane, with a harmonic mean of 3.24. Within the layers the mass runs from 1.63 mₑ along b to 3.20 along a, with a harmonic mean of 2.16. Their density-of-states mass, with all bands and valleys, is 6.05 mₑ. At the edge's own wavevector, the next band lies 0.05 eV lower. Among the states within 0.1 eV of the edge, that vertical distance falls to about 0.01 eV."]}, "run_times": {"this_property": ["r²SCAN+rVV10 single point with band energies, 6 runs (5 atoms, 120 k-points): from 5 s (bands at 1 k-point) to 11 s (bands at 320 k-points) on 4 vCPUs (Intel Xeon), summing to 47 s.", "BoltzTraP2, band interpolation and Boltzmann transport (5 atoms, 3 bands, 684 irreducible k-points): 15 s on 4 vCPUs (Intel Xeon).", "Together these used 4.1 vCPU-minutes."]}}